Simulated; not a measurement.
{"formula": "NiAl6Ge2", "space_group": "P-62m", "property": "Bader charges", "method": {"name": "r²SCAN, with Bader's analysis of the density", "program": "our DFT code", "known_error": "In our tests on over 100 crystals, our DFT code's and VASP's mean charges of an element differed by 0.01 e in the median, and by about 0.3 e at most, in perchlorates, where our DFT code's match a calculation with all the electrons."}, "notes": ["Sites are numbered by element in the order of the structure's list, and are given only where an element's atoms differ by 0.05 e or more.", "A Bader charge is not an oxidation state: in a salt it's usually smaller, and in an alloy it also counts how the atoms share the space.", "Our own script averages the atoms' charges, and gives any maximum of the density on a bond between two like atoms of a non-metal or metalloid to those atoms.", "Electrons between the atoms, as in an electride, count as an atom's unless the density has a maximum there."], "structure": {"cell": {"a": 6.605, "c": 3.782}, "sites": [["Ni", "1a", 0, 0, 0], ["Al", "3f", 0.3727, 0, 0], ["Al", "3g", 0.7593, 0, 0.5], ["Ge", "2d", "1/3", "2/3", 0.5]], "relaxed_in": "r²SCAN", "starting_structure": "a calculated one from the Alexandria database"}, "values": {"mean_charges_e": {"Ni": -4.23, "Al": 1.45, "Ge": -2.24}, "charges_of_unlike_sites_e": {"Al1": 1.22, "Al2": 1.68}, "mean_basin_volumes_Å3": {"Ni": 29.5, "Al": 9.5, "Ge": 28.1}}, "ground_state": {"method": "r²SCAN", "program": "our DFT code", "energy_above_hull_meV_per_atom": 80, "magnetic_order": "none"}, "run_times": {"this_property": ["Our DFT code, r²SCAN single point with Bader charges (9 atoms, 832 k-points): 37 s on 4 vCPUs (AMD EPYC)."]}}